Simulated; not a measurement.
{"material": "amorphous Hf₆₃Si₃₇ oxide", "family": "amorphous high-κ oxides", "design": {"base": "Hf", "second": "Si", "second_percent": 37, "third": null, "third_percent": 0, "fourth": null, "fourth_percent": 0, "nitrogen": 0}, "nominal_atomic_percent": {"Hf": 21.0, "O": 66.67, "Si": 12.33}, "method": "One cell of this glass, which learned potentials quenched from the melt and DFT then relaxed. One cell's values scatter about the glass's. Springs kept the hot anions from pairing. So fast a quench leaves more disorder than a real glass has, and the composition may really crystallise or unmix. VASP then calculated the cells in r²SCAN+rVV10 at one k-point, without spin. A learned potential proposes how the ions follow a strain or a field, and directions in which it slides are pinned. That can leave one cell's modulus a fifth too high. The moduli are Voigt's averages, an upper bound. Neighbours are counted within 1.32 times the cation's usual distance to its three nearest anions, and their means are over the cations. The mean bond length averages each kind of bond's median. The formation energy is from the elements' crystals and molecules, with no correction. The electrons' responses are plain r²SCAN's. The spectrum is of independent electrons on a finer mesh, with the empty bands raised by HSE06's shift. Tauc's line is fitted where α is 30,000 to 200,000 per cm, and no gap is given where it ends well below the cells' lowest transitions. The index is at 633 nm, from ε∞ in a finite field, with that spectrum's dispersion.", "check_against_measurements": {"summary": "Against measurements on dense films and bulk glasses of oxides and oxynitrides, this method's mean error, and its root-mean-square error in a change, were: density 1% low and 5% (45 cases); Young's modulus 18% low and 21% (29 cases); index 1% high and 3% (34 cases); dielectric constant κ 3% low and 37% (76 cases); Tauc gap 13% low and 23% (31 cases, and 1 with no value). Over amorphous materials of all sorts, they were 1% high and 2% for 50 bond lengths, and 1% high and 13% for 53 coordination numbers. No formation energy or thermal conductivity was compared.", "properties": {"density": {"bar": "met", "least_change_taken_as_resolved": "12%"}, "Young's modulus": {"bar": "missed, with an error in a change of 21% (23% among films), against a bar of 11% and 64% for predicting no change", "least_change_taken_as_resolved": "26%"}, "refractive index": {"bar": "missed, with an error in a change of 4.1% among films, against a bar of 3.5% and 19% for predicting no change", "least_change_taken_as_resolved": "7%"}, "dielectric constant κ": {"bar": "missed, with an error in a change of 37% (45% among films), against a bar of 15% and 90% for predicting no change", "least_change_taken_as_resolved": "57%"}, "Tauc gap": {"bar": "missed, with an error in a change of 23%, against a bar of 9% and 39% for predicting no change", "least_change_taken_as_resolved": "26%"}, "mean bond length": {"bar": "missed, with an error in a change of 2.7% among films, against a bar of 2% and 22% for predicting no change", "least_change_taken_as_resolved": "4%"}, "mean coordination number": {"bar": "missed, with an error in a change of 13% (15% among films), against a bar of 10% and 69% for predicting no change", "least_change_taken_as_resolved": "17%"}}}, "atoms_in_the_cell": {"Hf": 21, "O": 68, "Si": 13}, "density_g_per_cm3": 6.608, "youngs_modulus_gpa": 100.179, "mean_coordination": 5.441, "mean_bond_length_angstrom": 1.987, "formation_energy_ev_per_atom": -3.387, "static_dielectric_constant": 12.974, "refractive_index": 1.865, "tauc_gap_ev": 5.726, "bulk_modulus_gpa": 85.028, "shear_modulus_gpa": 38.423, "electronic_dielectric_constant": 3.395, "hse06_gap_between_levels_at_gamma_ev": 5.252, "failures": [], "structure_from_the_learned_potential": {"cubic_cell_side_angstrom": 10.952, "positions_angstrom": {"Hf": [[1.674, 0.717, 8.501], [10.751, 9.029, 7.167], [4.788, 9.137, 8.522], [0.591, 3.969, 9.538], [7.524, 8.468, 2.479], [3.039, 10.14, 0.282], [0.237, 3.835, 3.586], [8.824, 6.65, 4.878], [5.931, 5.45, 3.262], [3.331, 7.486, 2.039], [3.599, 2.33, 1.022], [0.133, 9.386, 3.587], [7.834, 8.222, 8.477], [5.95, 6.859, 0.011], [8.303, 4.799, 9.247], [9.497, 3.507, 6.397], [6.289, 3.768, 6.106], [3.738, 2.502, 4.228], [0.509, 7.972, 10.055], [6.306, 10.351, 0.097], [8.668, 4.814, 1.384]], "O": [[10.262, 4.317, 8.028], [4.637, 0.477, 0.526], [9.969, 4.397, 10.634], [8.773, 9.714, 6.987], [2.902, 4.116, 5.556], [8.153, 6.306, 8.12], [3.248, 10.582, 9.286], [4.653, 10.309, 4.58], [10.666, 7.524, 0.897], [2.155, 8.378, 0.323], [4.779, 4.116, 7.316], [5.879, 5.013, 1.208], [3.676, 9.501, 2.287], [4.28, 1.13, 2.818], [3.836, 6.27, 0.315], [10.746, 0.346, 4.26], [3.569, 3.556, 2.535], [1.316, 5.995, 10.088], [10.264, 1.051, 1.309], [0.78, 9.848, 8.975], [7.988, 1.156, 2.924], [9.504, 3.15, 2.795], [6.185, 4.979, 9.659], [8.012, 6.108, 0.015], [1.819, 5.981, 1.668], [7.669, 3.44, 0.076], [6.046, 7.524, 9.134], [5.223, 3.935, 4.413], [3.487, 7.626, 8.278], [10.488, 5.316, 2.276], [1.324, 5.396, 4.116], [9.146, 9.825, 2.427], [6.608, 10.03, 9.141], [0.08, 2.613, 5.391], [2.28, 1.33, 4.981], [3.844, 6.171, 3.73], [7.239, 8.502, 0.514], [9.678, 7.469, 6.343], [6.887, 10.927, 5.675], [2.001, 1.083, 0.505], [4.708, 8.91, 10.744], [7.983, 0.332, 0.46], [7.235, 3.83, 2.79], [2.625, 2.466, 7.746], [0.707, 9.111, 5.431], [7.786, 3.562, 7.545], [6.206, 10.069, 2.414], [7.776, 8.586, 4.606], [6.501, 8.583, 6.888], [1.48, 7.894, 2.936], [5.504, 7.35, 2.229], [0.551, 0.411, 6.832], [5.134, 1.821, 5.657], [1.211, 2.345, 2.598], [1.227, 10.457, 2.197], [9.692, 8.363, 9.194], [2.334, 5.066, 7.955], [2.355, 3.881, 10.919], [6.987, 5.537, 5.196], [2.671, 6.713, 6.003], [7.977, 2.725, 5.091], [0.926, 7.392, 7.957], [10.12, 7.496, 3.448], [5.004, 2.88, 10.768], [4.565, 10.567, 7.119], [7.827, 6.398, 2.807], [9.783, 4.841, 5.02], [0.543, 2.023, 9.409]], "Si": [[8.113, 2.65, 3.466], [2.409, 5.492, 0.232], [2.723, 5.653, 4.815], [0.854, 1.002, 1.736], [7.502, 9.475, 5.976], [0.311, 6.823, 2.249], [5.277, 0.194, 5.836], [3.201, 3.856, 7.227], [6.135, 3.962, 10.912], [0.737, 1.059, 5.337], [8.867, 0.374, 1.775], [4.742, 10.504, 2.992], [2.363, 6.733, 7.598]]}}, "structure_relaxed_by_dft": {"cubic_cell_side_angstrom": 10.934, "positions_angstrom": {"Hf": [[1.669, 0.732, 8.537], [10.743, 9.129, 7.232], [4.93, 9.14, 8.393], [0.611, 3.903, 9.565], [7.467, 8.447, 2.472], [3.131, 10.091, 0.162], [0.203, 3.852, 3.631], [8.769, 6.637, 4.885], [5.881, 5.428, 3.247], [3.332, 7.496, 2.035], [3.602, 2.31, 1.027], [0.104, 9.352, 3.643], [8.015, 7.854, 8.149], [5.972, 6.885, 10.859], [8.314, 4.577, 9.269], [9.414, 3.478, 6.405], [6.24, 3.756, 6.13], [3.687, 2.547, 4.203], [0.491, 7.948, 10.094], [6.363, 10.335, 0.035], [8.634, 4.833, 1.389]], "O": [[10.228, 4.134, 8.073], [4.684, 0.463, 0.532], [9.954, 4.308, 10.66], [8.823, 9.838, 6.903], [2.812, 4.149, 5.53], [8.166, 5.945, 7.924], [3.29, 10.627, 9.195], [4.627, 10.287, 4.49], [10.662, 7.516, 0.961], [2.158, 8.376, 0.313], [4.699, 4.084, 7.306], [5.912, 5.065, 1.176], [3.684, 9.5, 2.195], [4.252, 1.166, 2.799], [3.841, 6.273, 0.301], [10.659, 0.312, 4.358], [3.643, 3.605, 2.492], [1.276, 5.973, 10.106], [10.301, 1.041, 1.381], [0.764, 9.86, 9.047], [7.988, 1.143, 2.912], [9.463, 3.176, 2.822], [6.169, 4.981, 9.615], [8.051, 6.066, 10.862], [1.839, 5.975, 1.676], [7.617, 3.417, 0.078], [6.236, 7.55, 9.035], [5.158, 3.974, 4.459], [3.558, 7.616, 8.272], [10.473, 5.286, 2.269], [1.275, 5.468, 4.078], [9.147, 9.778, 2.436], [6.472, 10.261, 9.057], [0.028, 2.602, 5.423], [2.249, 1.355, 5.004], [3.822, 6.177, 3.72], [7.254, 8.476, 0.508], [9.434, 7.526, 6.474], [6.849, 0.027, 5.605], [2.043, 1.0, 0.588], [4.769, 8.854, 10.645], [8.043, 0.313, 0.445], [7.156, 3.798, 2.764], [2.461, 2.55, 7.76], [0.662, 9.022, 5.488], [7.718, 3.378, 7.563], [6.211, 10.073, 2.383], [7.806, 8.617, 4.573], [6.549, 8.619, 6.82], [1.5, 7.895, 2.955], [5.504, 7.354, 2.239], [0.561, 0.386, 6.869], [5.07, 1.828, 5.606], [1.253, 2.376, 2.654], [1.249, 10.468, 2.406], [9.672, 8.293, 9.132], [2.3, 5.131, 7.943], [2.359, 3.866, 10.916], [6.966, 5.532, 5.176], [2.658, 6.759, 5.987], [7.911, 2.751, 5.068], [0.951, 7.456, 7.966], [10.135, 7.421, 3.528], [4.962, 2.899, 10.724], [4.502, 10.505, 6.995], [7.822, 6.375, 2.81], [9.766, 4.864, 5.07], [0.562, 1.964, 9.56]], "Si": [[8.061, 2.642, 3.448], [2.416, 5.483, 0.236], [2.679, 5.702, 4.795], [0.905, 0.987, 1.831], [7.548, 9.555, 5.924], [0.344, 6.783, 2.311], [5.231, 0.197, 5.746], [3.111, 3.9, 7.207], [6.087, 3.981, 10.882], [0.711, 1.061, 5.37], [8.892, 0.348, 1.786], [4.733, 10.518, 2.906], [2.383, 6.792, 7.592]]}}, "run_times": ["melt and quench on the learned potential PET-MAD-S 1.6 (with VASP's single points, to correct its pressure), 6 runs (99 to 102 atoms): 6,212 to 6,735 s each on 4 vCPUs (AMD EPYC).", "r²SCAN+rVV10 relaxation in VASP, 6 runs (99 to 102 atoms): 261 to 898 s each on 16 vCPUs (AMD EPYC, Intel Xeon).", "r²SCAN response to a field in VASP, 4 runs (99 to 102 atoms): 1,062 to 1,777 s each on 16 vCPUs (AMD EPYC).", "r²SCAN+rVV10 force constants in VASP, 4 runs (99 to 102 atoms): 595 to 859 s each on 16 vCPUs (AMD EPYC, Intel Xeon).", "r²SCAN+rVV10 elastic constants in VASP, 6 runs (99 to 102 atoms): 763 to 1,126 s each on 16 vCPUs (AMD EPYC, Intel Xeon).", "HSE06 levels in VASP, 4 runs (99 to 102 atoms): 181 to 323 s each on 16 vCPUs (AMD EPYC).", "r²SCAN optical spectrum in VASP, 4 runs (99 to 102 atoms): 579 to 737 s each on 16 vCPUs (AMD EPYC)."]}